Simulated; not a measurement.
{"film": "amorphous In–Ga oxide (In:Ga = 3:1)", "defect": "two H in an oxygen vacancy", "method": "Plane-wave PAW DFT in VASP 6.6.1, with the potentials In_d, Ga_d_GW, Zn, O and H, at 450 eV, in a periodic amorphous cell of about 72 metal atoms, made self-consistent at the one k-point (¼, ¼, ¼). Each run begins with a rough one in PBEsol, which in a charged cell gives a BRMIX warning, as it starts from neutral atoms. Every run is a single point at a structure that r²SCAN relaxed in our DFT code, in a cell that a learned potential had quenched. A defect's structure is a minimum from a search about one site. It needn't be the lowest there, nor its charge the stable one. The cell has one defect for about 100 O, and a uniform background cancels any charge. Its O are matched to the perfect film's by the least movement, which also names any vacant site, and a distance from the defect is from the nearest of that site and its H. r²SCAN and LAK are meta-GGAs, and HSE06 is a screened hybrid. A shift is a core electron's binding energy, as XPS sees it, less its element's mean in the perfect cell. An initial-state shift has no hole, and is that of the depth of r²SCAN's 1s level, for the metals too. A shift with the hole comes from the cost in total energy of taking an electron from one atom's O 1s, In 3d, Ga 2p or Zn 2p shell and out of the cell, while the valence electrons relax, without spin, and the atoms and the other core electrons are held. That cost less the 1s level's depth is set against its mean over eight O, or two atoms of that metal, drawn at random from the perfect cell, and the difference is added to the initial-state shift. A defect's cell is aligned with the perfect one on the levels of the half of the atoms that lie furthest from the defect. The atoms described are any hydroxyl's O, the nearest metal to any H on metal and, where electrons are trapped, the nearby metal or pair of metals whose spheres gain most s electrons in r²SCAN. Beside an H, those must also match the metals that hold the electrons in our DFT code. If that leaves no O or no metal, the most changed one is added, which is that within 4 Å whose 1s level the defect moves most, up or down. In, Ga and Zn count as bonded to O within 2.65, 2.35 and 2.5 Å, and to H within 2.45, 2.2 and 2.25, and H to O within 1.3.", "film's_making": "The film is modelled by 8 cubic, periodic and stoichiometric cells of 180 atoms, with no surface and no hydrogen of their own. A learned potential cooled each from a melt, at 10 K/ps from 1,900 to 700 K, at no pressure. r²SCAN relaxed the cells to zero pressure, though a cube keeps a shear stress of about 1 GPa, and aged them: it put a vacancy (neutral, and +2) or a proton at each O, or a hydride beside each metal atom, relaxed, undid that and relaxed again, and kept any form that was over 0.04 eV lower with no O–O or metal–metal bond. A wider search can still find lower ones. A sputtered or ALD film isn't made so, and its structure may differ.", "known_errors": "An initial-state shift can have the wrong sign beside a defect: in our first 450 or so defects, r²SCAN's hole added 0.4 to 1.0 eV at a hydroxyl, and took 0.3 to 1.0 eV from a metal with trapped electrons, 0.2 ± 0.1 from a hydride's metal and 0.1 ± 0.2 from an O beside a vacancy. Beside a charged defect that was alone, with no free carriers, the shifts would be roughly 0.2 eV higher for each positive charge and lower for each negative one, which can be 100% of them, and that isn't added. The few drawn atoms leave the zero of the shifts with a hole unsure by about 0.04 eV, or 8% of a shift of 0.5 eV. In five defects' cells, a cutoff of 600 eV or four k-points moved r²SCAN's shifts by at most 0.01 eV, or 2% of their mean size. Between gases, such shifts were within about 5% of those of PySCF with all electrons, though each metal had only two or three gases. No larger cell was tried, and no second code has repeated a film.", "lab_check": "Against hydroxyls' measured O 1s shifts in eight crystalline hydroxides and oxyhydroxides, r²SCAN's were 14% (0.16 eV) off on average, mostly too small, which passes our bar of 25%. LAK's and HSE06's were 12% off. In amorphous InGaZnO₄, ZnGa₂O₄ and ZnAl₂O₄, seven separations of O 1s from a metal's line, less the same in that metal's own oxide, were 92% (0.23 eV) off in r²SCAN, which misses that bar, though the sources themselves scatter by 0.1 to 0.3 eV. The shifts of metal–metal bonds in GaSe and InSe had the right sign and were 33% too small, but are too few for a test. No shift at a vacancy or a hydride was checked.", "series": "XPS shifts: pairs of H in oxygen vacancies in amorphous In–Ga oxide (In:Ga = 3:1)", "cell": {"name": "cell 1, site 102", "atoms_with_no_defect": "In54 Ga18 O108", "side_Å": 13.27, "film's_density_g/cm³": 6.51}, "charge": "0", "hydrogen_is": "two H on metals", "metals_about_the_vacant_site_in_the_perfect_film": "In2Ga2", "atoms_within_4_Å_of_the_defect_or_described_below,_by_their_numbers_in_this_cell,_xyz_in_Å": "the vacant site: 0.30 -0.29 -1.22; H 179: 0.00 0.00 0.00; H 180: 0.73 -0.33 -1.94; Ga 57: 1.11 -0.88 0.78; Ga 61: -0.01 -1.48 -2.88; In 53: -1.71 0.38 -0.86; In 32: 0.80 1.49 -2.92; O 118: 0.26 -0.14 -4.28; O 168: -1.75 1.61 0.79; O 92: -1.89 -1.02 -2.45; O 169: 1.32 0.15 2.29; O 81: 1.82 1.93 -0.96; O 111: 0.26 -2.41 1.18; O 164: 2.36 -2.35 -2.71; O 158: 2.76 -0.82 -0.06; O 73: -1.00 2.15 -1.96; O 123: -0.23 -3.06 -1.78; In 20: -0.58 1.16 2.57; O 101: -2.57 -1.28 0.33; Ga 56: 3.31 0.91 -0.60; In 50: -0.62 3.26 -0.03; O 166: 0.14 -2.73 -4.37; O 143: 0.25 2.98 1.86; In 9: -1.72 -2.40 1.92; O 157: -1.68 -0.59 3.15; O 126: 4.23 0.64 -2.27; In 46: -2.47 -2.81 -1.21; O 131: 2.30 2.59 -3.76; In 48: 3.62 -2.61 -0.90; In 6: 3.90 -1.61 -3.87", "atoms": [{"line": "O 1s of atom 92", "is": "the most changed O within 4 Å", "neighbours_(and_how_many_O_each_metal_has)": "Ga at 1.98 Å (4 O), In at 2.13 Å (5 O), In at 2.24 Å (6 O), In at 2.25 Å (6 O)", "from_the_defect_Å": 2.62, "in_the_perfect_film": "Ga at 1.99 Å (5 O), In at 2.17 Å (6 O), In at 2.18 Å (6 O), In at 2.21 Å (6 O)", "moved_from_there_Å": 0.16, "initial-state_shift_in_r²SCAN_eV": 0.3, "of_which_the_change_from_the_perfect_film_eV": 0.29, "shift_with_the_hole_eV": {"r²SCAN": 0.23, "LAK": 0.25, "HSE06": 0.22}}, {"line": "Ga 2p of atom 57", "is": "the nearest metal to an H on metal", "neighbours": "O at 1.80, 1.84 and 1.85 Å; H at 1.62 Å; nearest metal Ga at 3.15 Å", "from_the_defect_Å": 1.62, "in_the_perfect_film": "O at 1.81, 1.85, 1.86 and 1.89 Å; nearest metal Ga at 3.05 Å", "moved_from_there_Å": 0.4, "initial-state_shift_in_r²SCAN_eV": -0.12, "of_which_the_change_from_the_perfect_film_eV": 0.14, "shift_with_the_hole_eV": {"r²SCAN": -0.26, "LAK": -0.3, "HSE06": -0.26}}, {"line": "Ga 2p of atom 61", "is": "the nearest metal to an H on metal", "neighbours": "O at 1.94, 1.95, 1.95 and 1.98 Å; H at 1.66 Å; nearest metal In at 2.96 Å", "from_the_defect_Å": 1.66, "in_the_perfect_film": "O at 1.89, 1.91, 1.98, 1.99 and 2.00 Å; nearest metal In at 2.96 Å", "moved_from_there_Å": 0.15, "initial-state_shift_in_r²SCAN_eV": 0.02, "of_which_the_change_from_the_perfect_film_eV": 0.11, "shift_with_the_hole_eV": {"r²SCAN": -0.17, "LAK": -0.15, "HSE06": -0.17}}], "other_atoms_within_4_Å": {"columns": "the atom (and its neighbours), its distance from the defect in Å, its initial-state shift in r²SCAN, and the change in that from the perfect film, in eV", "rows": ["In 53 (5 O and 1 H, was 6 O) 1.95 0.12 0.26", "In 32 (5 O and 1 H, was 6 O) 2.07 0.18 0.14", "O 118 (In3Ga, was In2Ga) 2.39 -0.25 -0.08", "O 168 (In4) 2.51 0.06 -0.05", "O 169 (In2Ga) 2.65 -0.06 0.11", "O 81 (In2Ga) 2.69 -0.22 -0.05", "O 111 (In2Ga) 2.70 -0.53 0.04", "O 164 (In3) 2.71 -0.14 -0.06", "O 158 (InGa2) 2.77 0.31 0.13", "O 73 (In4) 2.86 0.30 0.12", "O 123 (In3Ga) 2.88 -0.32 0.02", "In 20 (6 O) 2.88 -0.17 0.18", "O 101 (In4) 2.89 0.08 0.06", "Ga 56 (4 O) 3.16 0.00 0.00", "In 50 (5 O) 3.31 -0.06 0.04", "O 166 (In3Ga) 3.46 0.33 0.03", "O 143 (In2Ga) 3.52 -0.38 0.10", "In 9 (6 O) 3.53 -0.31 -0.02", "O 157 (In4) 3.62 -0.02 -0.01", "O 126 (Ga3) 3.65 0.79 0.01", "In 46 (6 O) 3.75 -0.17 0.04", "O 131 (In2Ga) 3.78 -0.33 -0.04", "In 48 (6 O) 3.83 -0.50 0.05", "In 6 (5 O) 3.92 0.15 -0.05"]}, "initial-state_shifts_in_r²SCAN_of_the_cell's_107_O": {"mean_change_from_the_perfect_film_of_the_16_within_4_Å_eV": 0.04, "greatest_eV": {"here": 1.22, "at_the_same_sites_in_the_perfect_film": 1.23}, "number_over_+0.8_eV": {"here": 3, "at_the_same_sites_in_the_perfect_film": 3}}, "mean_seconds_for_one_hole_on_16_vCPUs,_with_the_last_two_starting_from_r²SCAN's_orbitals": {"the start in PBEsol": 290, "r²SCAN": 425, "LAK": 721, "HSE06": 2593}, "run_times": ["r²SCAN ground state, with core levels and field gradients, in VASP, 2 runs (180 to 181 atoms): 640 to 705 s each on 16 vCPUs (AMD EPYC, Intel Xeon).", "single points with a core hole in r²SCAN, then LAK, then HSE06, in VASP, 3 runs (181 atoms): 3,358 to 4,750 s each on 16 vCPUs (AMD EPYC, Intel Xeon).", "LAK ground state, with core levels and field gradients, in VASP (181 atoms): 1,111 s on 16 vCPUs (AMD EPYC).", "HSE06 ground state, with core levels and field gradients, in VASP (181 atoms): 2,958 s on 16 vCPUs (AMD EPYC)."]}